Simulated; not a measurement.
{"material": "amorphous Si₈₄Ca₁₆ oxynitride with 72% N", "family": "silicate glasses and oxynitrides", "design": {"base": "Si", "second": "Ca", "second_percent": 16, "third": null, "third_percent": 0, "fourth": null, "fourth_percent": 0, "nitrogen": 72}, "nominal_atomic_percent": {"Ca": 6.8, "N": 41.4, "O": 16.1, "Si": 35.7}, "method": "One cell of this glass, which learned potentials quenched from the melt and DFT then relaxed. One cell's values scatter about the glass's. Springs kept the hot anions from pairing. So fast a quench leaves more disorder than a real glass has, and the composition may really crystallise or unmix. VASP then calculated the cells in r²SCAN+rVV10 at one k-point, without spin. A cell counts as relaxed if no force is over 0.15 eV/Å. A learned potential proposes how the ions follow a strain or a field, and directions in which it slides are pinned. That can leave one cell's modulus a fifth too high. The moduli are Voigt's averages, an upper bound. Neighbours are counted within 1.32 times the cation's usual distance to its three nearest anions, and their means are over the cations. The mean bond length averages each kind of bond's median. The formation energy is from the elements' crystals and molecules, whose runs had their own cutoff and k-meshes, with no correction. The electrons' responses are plain r²SCAN's. The spectrum is of independent electrons on a finer mesh, with the empty bands raised by HSE06's shift. Tauc's line is fitted where α is 30,000 to 200,000 per cm, and no gap is given where it ends well below the cells' lowest transitions. The index is at 633 nm, from ε∞ in a finite field, with that spectrum's dispersion.", "check_against_measurements": {"summary": "Against measurements on dense films and bulk glasses of oxides and oxynitrides, this method's mean error, and its root-mean-square error in a change, were: density 1% low and 5% (45 cases); Young's modulus 18% low and 21% (29 cases); index 1% high and 3% (34 cases); dielectric constant κ 3% low and 37% (76 cases); Tauc gap 13% low and 23% (31 cases, and 1 with no value). Over amorphous materials of all sorts, they were 1% high and 2% for 50 bond lengths, and 1% high and 13% for 53 coordination numbers. No formation energy or thermal conductivity was compared.", "properties": {"density": {"bar": "met", "least_change_taken_as_resolved": "12%"}, "Young's modulus": {"bar": "missed, with an error in a change of 21% (23% among films), against a bar of 11% and 64% for predicting no change", "least_change_taken_as_resolved": "26%"}, "refractive index": {"bar": "missed, with an error in a change of 4.1% among films, against a bar of 3.5% and 19% for predicting no change", "least_change_taken_as_resolved": "7%"}, "dielectric constant κ": {"bar": "missed, with an error in a change of 37% (45% among films), against a bar of 15% and 90% for predicting no change", "least_change_taken_as_resolved": "45%"}, "Tauc gap": {"bar": "missed, with an error in a change of 23%, against a bar of 9% and 39% for predicting no change", "least_change_taken_as_resolved": "26%"}, "mean bond length": {"bar": "missed, with an error in a change of 2.7% among films, against a bar of 2% and 22% for predicting no change", "least_change_taken_as_resolved": "4%"}, "mean coordination number": {"bar": "missed, with an error in a change of 13% (15% among films), against a bar of 10% and 69% for predicting no change", "least_change_taken_as_resolved": "17%"}}}, "atoms_in_the_cell": {"Ca": 6, "N": 40, "O": 16, "Si": 35}, "density_g_per_cm3": 2.874, "youngs_modulus_gpa": 155.261, "mean_coordination": 4.39, "mean_bond_length_angstrom": 1.922, "formation_energy_ev_per_atom": -1.627, "static_dielectric_constant": 9.823, "refractive_index": 1.889, "tauc_gap_ev": 4.857, "bulk_modulus_gpa": 114.231, "shear_modulus_gpa": 60.96, "electronic_dielectric_constant": 3.476, "hse06_gap_between_levels_at_gamma_ev": 4.196, "failures": [], "structure_from_the_learned_potential": {"cubic_cell_side_angstrom": 10.567, "positions_angstrom": {"Ca": [[9.305, 3.994, 5.304], [9.17, 7.928, 0.985], [4.74, 5.986, 2.103], [4.887, 2.546, 0.307], [3.489, 9.894, 2.155], [10.5, 8.095, 7.731]], "N": [[2.435, 1.629, 10.003], [4.597, 0.186, 9.003], [8.466, 1.569, 9.331], [5.064, 9.812, 3.84], [0.188, 6.852, 2.378], [4.822, 7.734, 9.993], [1.441, 1.109, 3.111], [6.687, 1.066, 7.351], [1.053, 4.376, 9.706], [6.488, 7.864, 5.241], [3.663, 1.357, 5.036], [1.809, 10.496, 8.161], [0.991, 1.18, 5.902], [2.373, 3.305, 4.574], [7.331, 6.39, 1.663], [8.822, 2.279, 6.556], [9.117, 4.385, 8.292], [4.937, 6.823, 7.456], [6.85, 2.665, 4.741], [2.979, 2.538, 7.596], [4.49, 4.664, 9.024], [4.742, 9.602, 6.498], [0.248, 2.185, 8.317], [2.632, 9.362, 0.074], [6.793, 9.525, 8.741], [9.539, 10.233, 7.633], [10.369, 6.595, 9.728], [9.132, 1.549, 3.373], [3.41, 7.354, 5.666], [2.422, 6.59, 0.454], [7.007, 5.897, 9.306], [8.667, 6.381, 4.25], [7.651, 0.01, 5.133], [7.695, 9.471, 2.97], [8.403, 10.208, 0.627], [2.88, 7.672, 2.927], [8.63, 7.009, 7.122], [7.228, 5.14, 6.287], [2.323, 7.138, 8.574], [2.42, 9.666, 4.715]], "O": [[0.501, 5.231, 4.61], [5.705, 9.968, 0.877], [6.133, 5.17, 3.931], [8.797, 4.568, 0.291], [6.812, 1.512, 2.082], [10.178, 1.91, 0.94], [3.865, 2.101, 2.249], [0.758, 7.612, 4.98], [0.122, 10.37, 10.27], [0.34, 3.528, 2.77], [6.015, 4.331, 0.837], [10.276, 9.885, 4.218], [8.143, 3.982, 2.916], [4.895, 3.858, 6.222], [2.735, 5.051, 6.976], [2.382, 5.148, 2.626]], "Si": [[6.599, 9.396, 4.343], [9.902, 4.96, 9.719], [1.668, 10.497, 9.935], [7.605, 5.562, 3.083], [1.092, 0.141, 4.519], [5.337, 6.199, 8.991], [0.025, 1.97, 2.503], [8.034, 0.2, 8.291], [9.39, 0.798, 0.012], [5.016, 7.909, 6.151], [1.434, 6.086, 9.712], [10.386, 6.653, 3.986], [2.992, 2.018, 3.547], [1.513, 2.848, 9.157], [2.414, 2.182, 5.903], [3.948, 4.085, 7.554], [5.518, 9.38, 9.896], [7.141, 10.448, 1.638], [7.966, 5.608, 7.847], [6.195, 4.178, 5.327], [1.837, 6.685, 2.061], [3.212, 6.595, 7.191], [5.653, 10.387, 7.686], [7.627, 2.439, 3.19], [3.087, 7.874, 10.056], [3.166, 0.974, 8.526], [7.275, 5.235, 0.371], [0.34, 0.665, 7.452], [9.169, 2.667, 8.131], [8.805, 10.494, 3.902], [4.021, 10.27, 5.062], [1.443, 4.325, 3.648], [7.478, 1.514, 5.942], [2.343, 7.982, 4.501], [7.756, 6.762, 5.717]]}}, "structure_relaxed_by_dft": {"cubic_cell_side_angstrom": 10.563, "positions_angstrom": {"Ca": [[9.291, 4.004, 5.293], [9.149, 7.931, 0.987], [4.729, 5.996, 2.095], [4.888, 2.552, 0.312], [3.487, 9.888, 2.163], [10.492, 8.093, 7.754]], "N": [[2.42, 1.613, 10.015], [4.606, 0.202, 9.009], [8.468, 1.559, 9.318], [5.072, 9.807, 3.839], [0.183, 6.853, 2.373], [4.822, 7.718, 9.992], [1.442, 1.12, 3.104], [6.692, 1.053, 7.336], [1.048, 4.371, 9.714], [6.489, 7.871, 5.251], [3.663, 1.356, 5.029], [1.809, 10.477, 8.175], [0.998, 1.18, 5.908], [2.369, 3.313, 4.578], [7.32, 6.394, 1.65], [8.817, 2.29, 6.548], [9.122, 4.382, 8.29], [4.924, 6.812, 7.454], [6.854, 2.676, 4.732], [2.994, 2.52, 7.595], [4.498, 4.652, 9.015], [4.727, 9.6, 6.504], [0.248, 2.183, 8.315], [2.649, 9.355, 0.082], [6.787, 9.515, 8.734], [9.54, 10.224, 7.638], [10.353, 6.588, 9.736], [9.132, 1.556, 3.359], [3.404, 7.351, 5.662], [2.415, 6.588, 0.454], [7.009, 5.886, 9.298], [8.66, 6.39, 4.24], [7.656, 0.022, 5.115], [7.703, 9.454, 2.959], [8.39, 10.205, 0.617], [2.876, 7.679, 2.919], [8.657, 6.987, 7.107], [7.224, 5.149, 6.281], [2.316, 7.129, 8.576], [2.423, 9.667, 4.708]], "O": [[0.488, 5.239, 4.612], [5.7, 9.95, 0.882], [6.132, 5.175, 3.925], [8.785, 4.548, 0.298], [6.811, 1.507, 2.075], [10.186, 1.91, 0.927], [3.871, 2.114, 2.248], [0.754, 7.616, 4.975], [0.122, 10.347, 10.297], [0.344, 3.539, 2.767], [6.004, 4.334, 0.839], [10.279, 9.891, 4.204], [8.144, 3.991, 2.905], [4.891, 3.852, 6.212], [2.728, 5.039, 6.978], [2.382, 5.155, 2.629]], "Si": [[6.607, 9.393, 4.338], [9.891, 4.952, 9.727], [1.664, 10.476, 9.95], [7.602, 5.569, 3.073], [1.1, 0.15, 4.516], [5.337, 6.187, 8.986], [0.03, 1.979, 2.496], [8.028, 0.186, 8.286], [9.384, 0.796, 0.009], [5.01, 7.907, 6.156], [1.426, 6.081, 9.715], [10.373, 6.662, 3.982], [2.992, 2.029, 3.546], [1.495, 2.832, 9.185], [2.424, 2.183, 5.905], [3.948, 4.069, 7.549], [5.513, 9.367, 9.892], [7.133, 10.435, 1.637], [7.972, 5.601, 7.841], [6.195, 4.184, 5.321], [1.832, 6.688, 2.058], [3.201, 6.59, 7.183], [5.648, 10.384, 7.686], [7.626, 2.446, 3.182], [3.088, 7.864, 10.054], [3.162, 0.969, 8.535], [7.27, 5.234, 0.367], [0.349, 0.656, 7.455], [9.164, 2.666, 8.126], [8.807, 10.494, 3.886], [4.027, 10.266, 5.059], [1.442, 4.337, 3.656], [7.478, 1.52, 5.932], [2.342, 7.985, 4.497], [7.756, 6.766, 5.71]]}}, "run_times": ["melt and quench on the learned potential PET-MAD-S 1.6 (with VASP's single points, to correct its pressure), 6 runs (97 to 101 atoms): 6,539 to 9,449 s each on 4 vCPUs (AMD EPYC).", "r²SCAN+rVV10 relaxation in VASP, 6 runs (97 to 101 atoms): 272 to 1,332 s each on 16 vCPUs (AMD EPYC, Intel Xeon).", "r²SCAN response to a field in VASP, 4 runs (97 to 101 atoms): 634 to 1,443 s each on 16 vCPUs (AMD EPYC, Intel Xeon).", "r²SCAN+rVV10 force constants in VASP, 4 runs (97 to 101 atoms): 523 to 775 s each on 16 vCPUs (AMD EPYC, Intel Xeon).", "r²SCAN+rVV10 elastic constants in VASP, 6 runs (97 to 101 atoms): 757 to 993 s each on 16 vCPUs (AMD EPYC, Intel Xeon).", "HSE06 levels in VASP, 4 runs (97 to 101 atoms): 93 to 197 s each on 16 vCPUs (AMD EPYC, Intel Xeon).", "r²SCAN optical spectrum in VASP, 4 runs (97 to 101 atoms): 432 to 641 s each on 16 vCPUs (AMD EPYC, Intel Xeon)."]}